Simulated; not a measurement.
{"formula": "LaCeBr5", "space_group": "P2_1/m", "property": "band gap", "method": {"name": "HSE06, without phonons or spin–orbit coupling", "program": "dft", "known_error": "We have no test on such magnets, and in our tests on 44 magnetic insulators of 3d metals HSE06 missed the measured gap by 0.7 eV on average."}, "notes": ["The least direct gap is taken within one spin.", "HSE06's band edges were sought on its k-mesh, at points where the ground state's bands lie at or near their edges, and where its own levels pointed to a narrower gap. So a place that symmetry doesn't fix is usually taken from those bands, and is only rough.", "Coordinates of k are in the reciprocal axes of the conventional cell.", "The remaining notes are on the crystal's structure and ground state.", "r²SCAN+U can choose the wrong magnetic order, or give one to a crystal that really has none."], "caution": "Some of these results are doubtful; see the notes after them.", "structure": {"cell": {"a": 7.887, "b": 4.281, "c": 13.595, "beta": 90.91}, "sites": [["La", "2e", 0.068, 0.25, 0.3365], ["Ce", "2e", 0.5713, 0.25, 0.843], ["Br", "2e", 0.1508, 0.25, 0.5677], ["Br", "2e", 0.3095, 0.25, 0.0124], ["Br", "2e", 0.6573, 0.25, 0.6239], ["Br", "2e", 0.6689, 0.25, 0.2294], ["Br", "2e", 0.9554, 0.25, 0.8238]], "relaxed_in": "r²SCAN+U (U = 1 eV on Ce)", "starting_structure": "a calculated one from the Alexandria database"}, "values": {"band_gap_eV": 0.86, "gap_type": "between opposite spins", "valence_top_at": "near k = (0, 0.26, 0.49)", "conduction_bottom_at": "Γ", "least_direct_gap_eV": 1.32, "least_direct_gap_at": "zone-boundary point k = (0.5, 0, −0.5)", "sizes_of_the_largest_moments_within_atomic_spheres_μB": {"Ce": 1.2, "La": 0.14}}, "ground_state": {"method": "r²SCAN+U", "program": "dft", "energy_above_hull_meV_per_atom": 1, "band_gap_eV": 0.46, "magnetic_order": "ferromagnetic", "kind_of_order_is_decided_in_this_method": false}, "notes_on_the_results": {"notes": ["The valence top is in the majority spin, and the conduction bottom in the other.", "HSE06's state is the lower of two that were found with the d or f orbitals filled differently, by 1 meV per atom.", "The remaining notes are on the crystal's structure and ground state.", "The magnetic order is undecided, since the lowest states are too close to rank with confidence.", "The gap depends on the order: in r²SCAN+U and on the same k-points, another state, with opposed spins and no net moment, has a gap that is 0.08 eV wider."]}, "run_times": {"this_property": ["HSE06 single point with band energies, 2 runs (14 atoms, 18 k-points, bands at 9 k-points, spin-polarised): 13 to 36 min each on 16 vCPUs.", "PBEsol+U single point, 2 runs (14 atoms, 6 k-points, spin-polarised): 49 s to 4.8 min each on 4 vCPUs (Intel Xeon).", "PBEsol+U search for the lowest filling of the orbitals (14 atoms, 6 k-points, spin-polarised, light settings): 81 s on 4 vCPUs (Intel Xeon).", "Together these used 14 vCPU-hours."]}}